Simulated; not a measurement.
{"formula": "RbAgSnTe3", "space_group": "P2_1/m", "property": "orbital make-up of the electronic states", "method": {"name": "r²SCAN+rVV10, with Löwdin's projections of the states", "program": "our DFT code", "known_error": "In our tests on 61 crystals, our DFT code and VASP agreed within 0.05 eV on a centre and 1 point on a share nine times in ten, but another choice of orbitals often changes a share by 10 to 60% of itself, and typically moves a centre by 0.1 eV, or by 0.3 for an early metal's d and 0.7 for a metal's p."}, "notes": ["Our DFT code projects the states on free atoms' orbitals, made orthogonal by Löwdin's method, and our own script averages over energy, so counts and shares are approximate.", "A shell's centre is the mean energy of the middle 80% of its filled states, over all its element's atoms, and its marks are the means around their 10% and 90% points. Its count includes its share of the bonds, so a formally empty shell has one too.", "Energies are from the Fermi level, and states are counted down to −12 eV, or −17 for Rb 4p, Sn 5s, Sn 5p, Te 5s and Te 5p. A shell may have gaps between its marks, so its centre is a mean and needn't be a level. Weight in a distant band can pull a mark far out, and the centre too.", "Densities of states are of both spins, and are converged to about 5%, except beside narrow peaks and in dips. Those at the Fermi level are averaged over about 0.1 eV, so beside a steep edge they take in its tail.", "The empty d shell of Rb isn't projected on, though those of Ca, Sr and Ba are. So the other atoms' figures take in part of that weight, and can read up to about a fifth higher than they would beside one of those three.", "The rest of the states lies in shells that aren't named, such as most elements' outer s, or in no orbital, as between the atoms. Most metals' empty p shells aren't projected on, so their neighbours' counts and shares take in part of that weight.", "These states are calculated without spin–orbit coupling, which would split Rb 4p, Sn 5p and Te 5p.", "The remaining notes are on the crystal's structure and ground state.", "r²SCAN+rVV10 puts Cu's and Ag's filled d levels too high, so such a compound's gap is typically 0.6 to 1.1 eV too narrow, and can close."], "values": {"filled_shells": {"Rb 4p": {"electrons_per_atom": 6.0, "centre_eV": -11.55, "lower_mark_eV": -11.8, "upper_mark_eV": -11.1}, "Ag 4d": {"electrons_per_atom": 9.9, "centre_eV": -4.27, "lower_mark_eV": -5.0, "upper_mark_eV": -2.7}, "Sn 5s": {"electrons_per_atom": 1.5, "centre_eV": -7.64, "lower_mark_eV": -11.9, "upper_mark_eV": -4.1}, "Sn 5p": {"electrons_per_atom": 2.2, "centre_eV": null, "lower_mark_eV": null, "upper_mark_eV": -2.1}, "Te 5s": {"electrons_per_atom": 1.8, "centre_eV": -10.96, "lower_mark_eV": -12.0, "upper_mark_eV": -7.4}, "Te 5p": {"electrons_per_atom": 4.6, "centre_eV": -2.23, "lower_mark_eV": -5.0, "upper_mark_eV": -0.8}}, "states_at_the_fermi_level_per_eV_per_atom": 0.093, "mean_states_per_eV_per_atom_in_ranges_from_the_fermi_level": {"−1.5 to 0 eV": 0.72, "−0.3 to 0 eV": 0.15, "0 to 0.3 eV": 0.22, "0 to 1.5 eV": 0.22}, "shares_at_the_fermi_level_percent": {"Te 5p": 69, "Sn 5s": 18, "Ag 4d": 5, "Sn 5p": 1, "Te 5s": 1, "the rest": 7}, "states_at_the_fermi_level_per_eV_per_atom_of_its_element": {"Ag 4d": 0.026, "Sn 5s": 0.1, "Sn 5p": 0.005, "Te 5s": 0.001, "Te 5p": 0.13}}, "structure": {"cell": {"a": 9.584, "b": 4.386, "c": 10.186, "beta": 107.97}, "sites": [["Rb", "2e", 0.2059, 0.25, 0.2641], ["Ag", "2e", 0.0609, 0.25, 0.5843], ["Sn", "2e", 0.6732, 0.25, 0.1379], ["Te", "2e", 0.1213, 0.25, 0.8758], ["Te", "2e", 0.5392, 0.25, 0.8419], ["Te", "2e", 0.7572, 0.25, 0.439]], "relaxed_in": "r²SCAN+rVV10", "starting_structure": "a calculated one from the Alexandria database"}, "ground_state": {"method": "r²SCAN+rVV10", "program": "our DFT code", "energy_above_hull_meV_per_atom": 48, "magnetic_order": "none"}, "notes_on_the_results": {"notes": ["Part of Sn 5p lies far down, among the s bands, which pull its lower mark down to −11.2 eV, and can pull its centre too, which comes out at −4.62 eV, so neither is given as a value.", "Within 1.5 eV of the Fermi level the density of states, per eV and atom and averaged over about 0.1 eV, is highest (1.17) at −0.85 eV. It stays above half of that from −1.78 to −0.58 eV, which reaches beyond those 1.5 eV. Within 1.5 eV of the Fermi level it is lowest (0.000) at the upper end of that range."]}, "run_times": {"this_property": ["Our DFT code, r²SCAN+rVV10 single point with density of states (12 atoms, 128 k-points, 840-point k-mesh for the density of states): 2.5 min on 16 vCPUs (Intel Xeon)."]}}